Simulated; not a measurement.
{"formula": "ZnAlPSe", "space_group": "R3m", "property": "point defect", "of": {"defect": "Li on Zn's site"}, "method": {"name": "r²SCAN supercell at one k-point, searched from several starting structures in PBEsol, corrected for its size, and set against HSE06's band edges", "program": "VASP 6.6.1, with our DFT code for the band edges and the permittivity, and pydefect 0.10.1 for the correction", "known_error": "Twenty-four acceptors' levels were 0.26 eV from measured ones on average, and mostly too deep, and localised holes were up to 0.8 eV too deep; formation energies were 0.5 eV off for Schottky and Frenkel pairs, nearly all in halides, and a like calculation of neutral oxygen vacancies was 0.8 eV off."}, "notes": ["Charges from +1 to −1 were calculated, in a supercell of 48 atoms whose images lie 10.4 Å apart. There, at one mean-value k-point, away from Γ, VASP relaxed eight defect structures with PBEsol, and then, with r²SCAN, the best at each charge that the defect held. A relaxation stops, often at its first step in the second functional, once it is predicted to gain under 4 meV more in the first or 8 meV in the second, and that gain is counted. One that runs out of steps may have up to 50 meV left. The size correction (after Kumagai and Oba) uses a static permittivity of 9.4 to 9.6 by axis.", "The remaining notes are on the crystal's structure and ground state.", "The gap in r²SCAN is typically 20 to 30% too narrow, by our tests."], "caution": "Some of these results are doubtful; see the notes after them.", "structure": {"cell": {"a": 3.924, "c": 19.337}, "sites": [["Zn", "3a", 0, 0, 0], ["Al", "3a", 0, 0, 0.4908], ["P", "3a", 0, 0, 0.1207], ["Se", "3a", 0, 0, 0.617]], "relaxed_in": "r²SCAN", "starting_structure": "a calculated one, made by putting other elements into a structure from the Materials Project or the Crystallography Open Database and relaxing it with the learned potential PET-OMat"}, "values": {"host_band_gap_eV": 2.91, "stable_charges": [0, -1], "further_charges_may_be_stable": true, "transition_levels": [{"charges": "0/-1", "above_valence_band_eV": 0.62, "below_conduction_band_eV": 2.3, "kind": "hole localised at the defect"}], "formation_energy_with_fermi_level_at_valence_band_top_eV": {"0": 1.33, "-1": 1.95}, "formation_energy_with_fermi_level_in_mid_gap_eV": 0.49, "growth_for_these_energies": {"favours_the_defect": "most", "chemical_potentials_from_elements_at_0_K_eV": {"Li": -1.61, "Zn": -0.63}, "in_equilibrium_with": ["the phases into which the crystal would decompose, in its place", "solid AlP from the Materials Project", "solid ZnSe from the Materials Project", "solid Li₂Se from the Materials Project", "solid ZnP₂ from the Materials Project", "solid LiAlSe₂ from the Materials Project"]}, "unpaired_electrons": {"0": 1, "-1": 0}}, "ground_state": {"method": "r²SCAN", "program": "our DFT code", "energy_above_hull_meV_per_atom": 9, "magnetic_order": "none"}, "notes_on_the_results": {"notes": ["Aligned by the mean electrostatic potential, HSE06's valence-band top lies 0.33 eV below r²SCAN's, and its conduction-band bottom 0.10 eV above r²SCAN's, whose gap is 2.49 eV with the supercell's settings. Unless it is said below, a deep level stays put while those edges move, so its depth changes by that edge's shift.", "At the level (0/−1) the hole is localised on a single P (one with 3 Al and 1 Li neighbours). Its energy is taken from the orbital that it empties, in the distorted cell with that orbital filled, since r²SCAN would spread it out, and moves with the valence-band top from r²SCAN to HSE06. In our tests holes that spread this far over their neighbours came out 0.2 to 0.3 eV too deep in a cell of the usual size. It isn't known whether the defect can turn positive, since no starting structure put a second hole into the first one's distortion.", "At a charge of −1, it has 1 P at 2.40 Å and 3 Se at 2.45 Å, where Zn had 1 P at 2.33 Å and 3 Se at 2.46 Å. At a charge of 0 the defect has the localised hole. 50% of its orbital is on one P, with 21% in all on three Se nearby. The P's 3 bonds to Al, of 2.34 Å, lengthen by 0.05 Å, and its bond to Li, of 2.40 Å, lengthens by 0.31 Å. The P moves 0.26 Å relative to those neighbours.", "These energies put the crystal 9 meV per atom above its competing phases of other formulas, which is within the functional's error, so it is taken as level with them, which narrows the chemical potentials' range or fixes them.", "The following capture's numbers are only for information, and aren't settled, since the carrier is loosely trapped, and in GaN such a one's emission came out 0.8 eV too low. At a charge of 0 the defect can capture an electron from the conduction-band bottom, which frees 2.30 eV. The atoms then move, by 1.9 amu^½ Å in mass-weighted distance, and give 0.42 eV to phonons, so the emission peaks at 1.87 eV. Of that relaxation, 0.09 eV is the correction for the cell's size, mostly for the ions' polarisation beyond it. The motion and its forces are only those within the cell. By the forces that set off that motion, the phonons' mean energy is 37 meV, and so the Huang–Rhys factor is 11. That makes the band 0.30 eV wide at half its height in the cold, and 0.38 eV at 300 K. The two states' parabolas cross 2.1 eV up, which is the classical barrier to capture without light. Any error in HSE06's gap passes into these energies.", "With the Fermi level less than 0.97 eV below the conduction-band bottom its energy is below zero, so it would form until it had pushed the Fermi level back.", "Only the nearest neighbours are listed, so longer bonds may be left out. HSE06 often makes so wide a gap too narrow, by a few tenths of an eV or, in the widest, by over 2 eV, so levels may lie further from one edge or both than is given, and one just inside the true gap may be missed. The edges' error also passes into the formation energies of charged states, and of those with a shallow or localised carrier."]}, "run_times": {"this_property": ["Our DFT code, r²SCAN single point (4 atoms, 108 k-points): 4 s on 4 vCPUs (Intel Xeon 6975P-C).", "Our DFT code, HSE06 single point (4 atoms, 108 k-points): 13 s on 16 vCPUs (AMD EPYC).", "Our DFT code, r²SCAN single point with band energies (4 atoms, 256 k-points, bands at 4 k-points): 7 s on 4 vCPUs (AMD EPYC).", "Our DFT code, r²SCAN DFPT Γ-point phonons, permittivity and Born charges with their ground state (4 atoms, 196 k-points, further k-points of its own for the field's response): 34 s on 4 vCPUs (AMD EPYC).", "pydefect, finite-size charge corrections, 10 runs: 2 to 3 s each on 4 vCPUs (AMD EPYC), summing to 23 s.", "Its runs, timed or not, include those on the perfect crystal, and any on an element, but not those behind its hull of competing phases."]}}